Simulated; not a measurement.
{"formula": "Mg3TiAu4", "space_group": "Pmmm", "property": "electric field gradients and quadrupole couplings", "method": {"name": "r²SCAN", "program": "dft", "known_error": "In our tests on 74 crystals, none a known magnet or with a U, 83 quadrupole couplings lay typically 10% from the measured ones, but small ones can be far off, and in four salts with nearly degenerate d orbitals Fe's Mössbauer splittings were mostly 1.6 to 3 times too large."}, "notes": ["Spin–orbit coupling is left out, which can move the gradients at and beside Au. In our tests it moved some heavy elements' by next to nothing, and Bi's in Bi₂Se₃ by over half.", "The gradients are those of the magnetic state, whose order, uneven filling of the orbitals or slight distortion can give a site a gradient or an asymmetry that the structure's symmetry forbids. An NQR line leaves out the hyperfine field of that order, which would split it.", "The remaining notes are on the crystal's structure and ground state.", "r²SCAN can give a metal moments that are too large, or that the real one lacks, and can choose the wrong order."], "caution": "Some of these results are doubtful; see the notes after them.", "structure": {"cell": {"a": 3.175, "b": 6.398, "c": 13.683}, "sites": [["Mg", "2m", 0, 0.2435, 0], ["Mg", "4u", 0, 0.2594, 0.2497], ["Ti", "2n", 0, 0.2263, 0.5], ["Au", "2s", 0.5, 0, 0.1282], ["Au", "2s", 0.5, 0, 0.3676], ["Au", "2t", 0.5, 0.5, 0.1194], ["Au", "2t", 0.5, 0.5, 0.386]], "relaxed_in": "r²SCAN", "starting_structure": "a calculated one from the Alexandria database"}, "values": {"sites": null}, "ground_state": {"method": "r²SCAN", "program": "dft", "energy_above_hull_meV_per_atom": 15, "magnetic_order": "antiferromagnetic", "kind_of_order_is_decided_in_this_method": false}, "notes_on_the_results": {"notes": ["The gradients are for atoms at rest. Vzz is the tensor's principal value of largest size, in 10²¹ V/m², and η its asymmetry. C_Q is the size of eQVzz/h, for ¹⁹⁷Au, which has spin 3/2 and Q = +547 mb (Stone, IAEA, INDC(NDS)-0833, 2021). A site's number counts its element's sites in the structure's order. None is given as a value, since a gradient at Au didn't settle.", "The gradient at Au1 didn't settle, since its Vzz of about −0.93 changes by 0.90 on a coarser mesh of k-points.", "At Au2, Vzz = −2.72 along c and η = 0.40, so ¹⁹⁷Au has C_Q = 36.0 MHz and its NQR line at 18.4 MHz. A coarser mesh of k-points changes it by 9%.", "The gradient at Au3 didn't settle, since its Vzz of about −1.85 changes by 0.93 on a coarser mesh of k-points.", "At Au4, Vzz = +1.80 along c (towards a neighbouring Au) and η = 0.68, so ¹⁹⁷Au has C_Q = 23.8 MHz and its NQR line at 12.8 MHz. A coarser mesh of k-points changes it by 13%.", "By Löwdin's projections, Au2's d orbitals hold 9.70 electrons, and dxy + dx²−y² − (dxz + dyz)/2 − dz² is +0.01, with z along the axis of Vzz; Au4's d orbitals hold 9.70 electrons, and dxy + dx²−y² − (dxz + dyz)/2 − dz² is −0.01, with z along the axis of Vzz. These counts move charge from anions to cations, so they compare only between sites with like neighbours, and to about 0.03 electron. A positive imbalance makes Vzz more positive, but uneven p orbitals, which aren't counted, often outweigh it.", "Vzz at other sites: Mg1 +0.18, Mg2 −0.23, Ti +1.81.", "At another element's site that isn't called unsure, a coarser mesh of k-points may change the gradient by up to a quarter, or by 0.04 × 10²¹ V/m² where it is small.", "The remaining notes are on the crystal's structure and ground state.", "The crystal's relaxation began in space group P4/mmm with 8 atoms in the primitive cell, and didn't keep that symmetry.", "The magnetic order is undecided, since the lowest states are too close to rank with confidence.", "Against the structure on which the magnetic orders were first compared, the lowest one's relaxation shifts atoms by up to 0.15 Å."]}, "run_times": {"this_property": ["r²SCAN single point with electric field gradients, 2 runs (32 atoms, spin-polarised, 800 eV cutoff): 4.9 min (126 k-points) and 8.6 min (198 k-points) on 16 vCPUs (AMD EPYC).", "r²SCAN single point (32 atoms, 256 k-points, spin-polarised): 5.0 min on 16 vCPUs (AMD EPYC).", "Together these used 4.9 vCPU-hours."]}}